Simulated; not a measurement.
{"formula": "PdGe", "space_group": "Pnma", "property": "pair of antisites", "of": {"defect": "Ge and Pd on each other's sites", "charge": 0}, "method": {"name": "r²SCAN supercell, relaxed in a fixed cell", "program": "dft", "known_error": "It wasn't checked against measurement; in seven tests a larger cell changed it by up to 0.34 eV, and may change it by more where the two atoms aren't neighbours or leave their sites."}, "notes": ["Two nearby atoms of unlike elements, from among Ge and Pd, were exchanged in a supercell of 64 atoms that repeats every 11.1 Å, and all atoms were relaxed in the fixed cell."], "structure": {"cell": {"a": 5.764, "b": 3.572, "c": 6.27}, "sites": [["Pd", "4c", 0.0032, 0.25, 0.191], ["Ge", "4c", 0.1853, 0.25, 0.5786]], "relaxed_in": "r²SCAN", "starting_structure": "a measured one from the Crystallography Open Database"}, "values": {"energy_to_exchange_two_nearby_atoms_eV": 2.01}, "ground_state": {"method": "r²SCAN", "program": "dft", "energy_above_hull_meV_per_atom": 0, "magnetic_order": "none"}, "notes_on_the_results": {"notes": ["The cheapest pair is Ge–Pd (2.49 Å), whose exchange takes 2.01 eV.", "The mean distance to the atoms that were nearest to each site goes from 2.58 to 2.70 Å with Pd on Ge's site (5 Pd and 1 Ge, which end at 2.40 to 2.80 Å) and from 2.58 to 2.65 Å with Ge on Pd's site (1 Pd and 5 Ge, which end at 2.40 to 2.81 Å).", "A learned potential (PET-OMat) gave DFT its first guesses, and found no other low minimum by pushing the atoms around this pair, leaving aside any in which it goes back. Also relaxed: Ge–Pd (2.63 Å), 0.30 eV higher; Ge–Pd (2.54 Å), 0.51 eV higher; Ge–Pd (2.65 Å), 0.57 eV higher. That comparison is only on the relaxation's coarser k-points."]}, "run_times": {"this_property": ["The learned potential PET-OMat, relaxations of a supercell with an antisite pair (64 atoms, 4 defect positions): 41 s on 16 vCPUs (AMD EPYC).", "r²SCAN relaxation in a fixed cell, 5 runs (64 atoms, 16 k-points): from 58 s (4 steps) to 2.1 min (5 steps) on 16 vCPUs (AMD EPYC), summing to 8.2 min.", "r²SCAN single point, 10 runs: from 13 s (8 atoms, 1,152 k-points) to 3.9 min (64 atoms, 144 k-points) on 16 vCPUs (AMD EPYC), summing to 19 min.", "r²SCAN single point (8 atoms, 128 k-points): 8 s on 4 vCPUs (AMD EPYC).", "Together these used 7.4 vCPU-hours.", "Its runs, timed or not, include those on the perfect crystal."]}}